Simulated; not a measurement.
{"formula": "Ca2Pd3As", "space_group": "R-3m", "property": "relaxed structure and formation energy", "method": {"name": "r²SCAN", "program": "dft", "known_error": "On alloys and other crystals with few anions or none in our tests, it missed measured formation enthalpies by 0.05 eV per atom and volumes by 1.5% on average. Its competing phases and elements may have used any of our builds. Put on one zero, their energies agreed within 0.13 meV per atom in nine of ten, but about one magnetic run in fifty ended in another state."}, "notes": ["A learned potential took the relaxation's first steps, and DFT finished it. No distortion of lower symmetry was looked for, except any that an order of spins or orbitals brings, so the crystal may be unstable against one.", "The hull is built from a list of measured and predicted phases of these elements, in the same method. Most of those were relaxed by a learned potential and then loosely by DFT, which in a few left the potential's cell as it was.", "In our tests the cohesive energies of 22 transition metals missed by 0.4 eV per atom on average, and a compound carries its elements' errors in proportion.", "The states at the Fermi level are averaged over about 0.1 eV.", "The formation energy is relative to fcc Ca, fcc Pd (ferromagnetic in r²SCAN, unlike the real metal; the moments lower that metal by about 10 meV per Pd atom) and black As (not its usual form).", "Our list of phases has no other structure of this formula, so none was compared."], "values": {"formation_energy_eV_per_atom": -0.813, "energy_above_hull_meV_per_atom": 74, "cohesive_energy_eV_per_atom": 4.04, "band_gap_eV": 0.0, "states_at_fermi_level_per_eV_per_atom": 0.4, "unenhanced_sommerfeld_coefficient_mJ_per_K2_per_mol_of_atoms": 0.94, "density_g_per_cm3": 6.99, "volume_Å3_per_atom": 18.77, "magnetic_order": "none", "dimensions_of_bonding": 3, "is_polar": false, "nearest_neighbours_Å": {"Pd–As": 2.65, "Ca–Pd": 3.06}, "neighbours": {"Ca": "9 Pd (3 at 3.06 and 6 at 3.21 Å), 4 Ca (1 at 3.20 and 3 at 3.36 Å) and 3 As at 3.25 Å", "Pd": "2 As at 2.65 Å, 4 Pd at 2.78 Å and 6 Ca (2 at 3.06 and 4 at 3.21 Å)", "As": "6 Pd at 2.65 Å and 6 Ca at 3.25 Å [AsPd₆Ca₆ icosahedron]"}, "lowest_mixture_of_other_formulas": [{"formula": "CaPd2", "space_group": "Fd-3m", "share_of_atoms": 0.5, "formation_energy_eV_per_atom": -0.716, "structure_is_from": "the Materials Project"}, {"formula": "CaPdAs", "space_group": "P-6m2", "share_of_atoms": 0.5, "formation_energy_eV_per_atom": -1.058, "structure_is_by_analogy": true}], "energy_above_that_mixture_meV_per_atom": 74}, "structure": {"cell": {"a": 5.559, "c": 12.626}, "sites": [["Ca", "6c", 0, 0, 0.3734], ["Pd", "9d", 0.5, 0, 0.5], ["As", "3a", 0, 0, 0]], "relaxed_in": "r²SCAN", "before_relaxation": {"source": "a calculated one from the Alexandria database", "space_group": "R-3m", "cell": {"a": 5.636, "c": 12.615}, "sites": [["Ca", "6c", 0, 0, 0.3734], ["Pd", "9d", 0.5, 0, 0.5], ["As", "3a", 0, 0, 0]]}}, "notes_on_the_results": {"notes": ["Through its 3 As, Ca shares edges with 3 Ca, and corners with 9 Ca (Ca–As–Ca 118 to 180°). That count leaves out Pd.", "No lower state came from starting with parallel spins."]}, "run_times": {"relaxation_and_ground_state": ["The learned potential PET-MAD, first guess at the structure, which DFT may not use (6 atoms): 15 s on 4 vCPUs (AMD EPYC).", "r²SCAN single point, 5 runs (6 atoms): from 7 s (80 k-points, spin-polarised) to 14 s (900 k-points) on 4 vCPUs, summing to 49 s.", "r²SCAN relaxation (6 atoms, 7×7×7 k-mesh, 6 steps): 16 s on 4 vCPUs (Intel Xeon).", "r²SCAN relaxation (6 atoms, 900 k-points, 5 steps): 10 s on 16 vCPUs (AMD EPYC).", "r²SCAN single point with band energies (6 atoms, 500 k-points, bands at 247 k-points): 20 s on 4 vCPUs (Intel Xeon).", "Together these used 9.3 vCPU-minutes."]}}